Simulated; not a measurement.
{"formula": "Ba2CuMgSb2F14", "space_group": "P-1", "property": "magnetic ground state among collinear orders", "method": {"name": "r²SCAN", "program": "dft", "known_error": "On insulators without a U in our tests, it told rightly whether a magnet has a net moment or is an antiferromagnet in 124 of 135, missed measured ordered moments by 0.4 μB on average, and gave an order to 9 of 22 that really have none. Its competing phases and elements may have used any of our builds. Put on one zero, their energies agreed within 0.13 meV per atom in nine of ten, but about one magnetic run in fifty ended in another state."}, "notes": ["The moments are spins alone, and a site's is that within a sphere whose radius is about 0.4 of its atom's shortest bond.", "A label such as Cu1 counts that element's sites, in the structure's order.", "The values with spin–orbit coupling rest on a further run, with no atom moved and the spins started along c. All the others leave it out."], "caution": "Some of these results are doubtful; see the notes after them.", "structure": {"cell": {"a": 5.113, "b": 7.609, "c": 16.444, "alpha": 89.25, "beta": 89.01, "gamma": 72.05}, "sites": [["Ba", "2i", 0.2514, 0.3342, 0.1228], ["Ba", "2i", 0.3644, 0.353, 0.6302], ["Cu", "1a", 0, 0, 0], ["Cu", "1b", 0, 0, 0.5], ["Mg", "2i", 0.0427, 0.0036, 0.7712], ["Sb", "2i", 0.3757, 0.2135, 0.3678], ["Sb", "2i", 0.4333, 0.257, 0.8766], ["F", "2i", 0.072, 0.2057, 0.2531], ["F", "2i", 0.094, 0.2852, 0.9492], ["F", "2i", 0.0813, 0.0417, 0.1113], ["F", "2i", 0.1763, 0.4907, 0.3889], ["F", "2i", 0.2142, 0.8982, 0.4104], ["F", "2i", 0.1463, 0.3568, 0.7914], ["F", "2i", 0.2169, 0.1691, 0.5117], ["F", "2i", 0.2929, 0.795, 0.2435], ["F", "2i", 0.2707, 0.024, 0.6789], ["F", "2i", 0.3649, 1.0133, 0.8359], ["F", "2i", 0.3713, 0.8605, 0.9851], ["F", "2i", 0.3056, 0.5499, 0.9005], ["F", "2i", 0.3246, 0.7156, 0.5761], ["F", "2i", 0.5035, 0.3325, 0.2693]], "relaxed_in": "r²SCAN", "starting_structure": "a calculated one from the Materials Project"}, "values": {"magnetic_order": "ferromagnetic", "kind_of_order_is_decided_in_this_method": false, "net_moment_μB_per_formula_unit": 1.0, "magnetisation_T": 0.038, "site_moments_μB": {"Cu1": 0.77, "Cu2": 0.76, "F3": 0.05, "F5": 0.06, "F7": 0.06, "F11": 0.06}, "with_spin_orbit": {"sizes_of_spin_moments_μB": {"Cu": 0.76}, "net_spin_moment_μB_per_formula_unit": 1.0}, "without_it_on_the_same_k_points": {"sizes_of_spin_moments_μB": {"Cu": 0.76}, "net_spin_moment_μB_per_formula_unit": 1.0}, "list_of_orders": [{"order": "spins opposed in none of the Cu1–Cu1 pairs at 5.11 Å and all of the Cu2–Cu2 pairs at 5.11 Å", "energy_meV_per_magnetic_atom": -0.1}, {"order": "spins opposed in all of the Cu1–Cu1 pairs at 5.11 Å, all of the Cu2–Cu2 pairs at 5.11 Å and all of the Cu1–Cu1 pairs at 7.61 Å", "energy_meV_per_magnetic_atom": 0.0}, {"order": "spins opposed in all of the Cu1–Cu1 pairs at 5.11 Å, all of the Cu2–Cu2 pairs at 5.11 Å and none of the Cu1–Cu1 pairs at 7.61 Å", "energy_meV_per_magnetic_atom": 0.0}, {"order": "parallel spins", "energy_meV_per_magnetic_atom": 0}]}, "ground_state": {"method": "r²SCAN", "program": "dft", "energy_above_hull_meV_per_atom": 78}, "notes_on_the_results": {"notes": ["By their coarse meshes of k-points, the list's energies can be several meV off.", "The lowest orders that were compared lie within 1 meV per magnetic atom of each other, so in this method the crystal would order only below about 10 K, if at all, unless other pairs of spins couple more strongly.", "The crystal's relaxation moved far from the starting structure.", "The magnetic order is undecided, since the lowest states are too close to rank with confidence. One of them has opposed spins and no net moment, and the values are for another.", "This is the lowest state found from 15 collinear starts. The list's distances and energies, per Cu, are from rougher runs with fewer k-points, on the structure relaxed from parallel spins. With the full k-points, and relaxed only where that promised a gain, the best other state lies within 0.1 meV per Cu of it. The list leaves out further states, from 0.0 up.", "Without a U, the gap in r²SCAN of a compound with moments on an open d shell can be several times too narrow."]}}